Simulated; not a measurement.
{"formula": "Li4InAsO6", "space_group": "C2", "property": "point defect", "of": {"defect": "O vacancy", "site": ["O", "4c", 0.2222, 0.1524, 0.2791]}, "method": {"name": "r²SCAN supercell at one k-point, searched from several starting structures in PBEsol, corrected for its size, and set against HSE06's band edges", "program": "VASP 6.6.1, with our DFT code for the band edges and the permittivity, and pydefect 0.10.1 for the correction", "known_error": "Seven anion vacancies' levels were 0.6 eV from measured ones on average; formation energies were 0.5 eV off for Schottky and Frenkel pairs, nearly all in halides, and a like calculation of neutral oxygen vacancies was 0.8 eV off."}, "notes": ["The remaining notes are on the crystal's structure and ground state.", "The gap in r²SCAN is typically 20 to 30% too narrow, by our tests."], "caution": "Some of these results are doubtful; see the notes after them.", "structure": {"cell": {"a": 5.172, "b": 9.079, "c": 5.083, "beta": 109.05}, "sites": [["Li", "2a", 0, 0, 0], ["Li", "2a", 0, 0.2927, 0], ["Li", "2a", 0, 0.6666, 0], ["Li", "2b", 0, 0.819, 0.5], ["In", "2b", 0, 0.4836, 0.5], ["As", "2b", 0, 0.152, 0.5], ["O", "4c", 0.218, 0.0094, 0.729], ["O", "4c", 0.2222, 0.1524, 0.2791], ["O", "4c", 0.2166, 0.2977, 0.7289]], "relaxed_in": "r²SCAN", "starting_structure": "a calculated one from the Open Quantum Materials Database"}, "values": {"host_band_gap_eV": 4.89, "stable_charges": [2, 0, -1, -2], "further_charges_may_be_stable": true, "transition_levels": [{"charges": "+2/0", "above_valence_band_eV": 2.61, "below_conduction_band_eV": 2.28}, {"charges": "0/-1", "above_valence_band_eV": 4.35, "below_conduction_band_eV": 0.54}, {"charges": "-1/-2", "above_valence_band_eV": 4.37, "below_conduction_band_eV": 0.52}], "formation_energy_with_fermi_level_at_valence_band_top_eV": {"+2": -4.09, "+1": -1.4, "0": 1.14, "-1": 5.49, "-2": 9.87}, "formation_energy_with_fermi_level_in_mid_gap_eV": 0.81, "growth_for_these_energies": {"favours_the_defect": "most", "chemical_potentials_from_elements_at_0_K_eV": {"O": -2.96}, "in_equilibrium_with": ["the phases into which the crystal would decompose, in its place", "solid Li₃AsO₄ from the Materials Project", "solid LiInO₂ from the Materials Project", "solid InAs from the Materials Project", "solid Li₂O from the Materials Project"]}, "opposite_growth": {"chemical_potentials_from_elements_at_0_K_eV": {"O": -1.1}, "in_equilibrium_with": ["the phases into which the crystal would decompose, in its place", "O₂ gas at 1000 K and 1 bar"], "adds_to_formation_energy_eV": 1.85}, "unpaired_electrons": {"+2": 0, "0": 0, "-1": 1, "-2": 0}, "capture_of_a_carrier": {"charge_before": 0, "captures": "hole", "zero_phonon_line_eV": 2.54, "relaxation_energy_eV": 1.36, "mean_phonon_energy_meV": 54, "huang_rhys_factor": 25.0, "classical_barrier_to_nonradiative_capture_eV": 0.26, "emission_peak_if_radiative_eV": 1.19, "emission_width_at_300_K_eV": 0.72}}, "ground_state": {"method": "r²SCAN", "program": "our DFT code", "energy_above_hull_meV_per_atom": 89, "magnetic_order": "none"}, "notes_on_the_results": {"notes": ["Charges from +2 to −2 were calculated, in a supercell of 96 atoms whose images lie 10.2 Å apart. There, at one mean-value k-point, away from Γ, VASP relaxed 13 defect structures with PBEsol, and then, with r²SCAN, the best at each charge that the defect held. A relaxation stops, often at its first step in the second functional, once it is predicted to gain under 4 meV more in the first or 8 meV in the second, and that gain is counted. One that runs out of steps may have up to 50 meV left. The size correction (after Kumagai and Oba) uses a static permittivity of 12.1 to 18.3 by axis. Of three sites it is on the one that is lowest at a charge of +2, by 0.15 and 0.25 eV in PBEsol. Its other charges were started only there, and on another site its levels may differ.", "Aligned by the mean electrostatic potential, HSE06's valence-band top lies 0.82 eV below r²SCAN's, and its conduction-band bottom 0.29 eV above r²SCAN's, whose gap is 3.78 eV with the supercell's settings. Unless it is said below, a deep level stays put while those edges move, so its depth changes by that edge's shift.", "The level (+2/0) takes more than one electron at once, but there the charge +1 lies 0.07 eV higher, so near that a negative U isn't shown.", "At a charge of +2, its nearest As (at first 1.85 Å away) moves about 0.25 Å outwards, its 3 nearest Li (at first 1.97 to 2.14 Å away) move about 0.35 Å outwards, and its nearest In (at first 2.15 Å away) moves about 0.1 Å outwards. At a charge of 0, its nearest As (at first 1.85 Å away) moves about 0.15 Å inwards, its 3 nearest Li (at first 1.97 to 2.14 Å away) move about 0.3 Å outwards, and its nearest In (at first 2.15 Å away) moves about 0.05 Å inwards. At a charge of −1, with one unpaired electron and 46% of the atoms' spin on one In and one As, its nearest As (at first 1.85 Å away) moves about 0.05 Å inwards, its 3 nearest Li (at first 1.97 to 2.14 Å away) move about 0.3 Å outwards, and its nearest In (at first 2.15 Å away) moves about 0.25 Å inwards. At a charge of −2, its nearest As (at first 1.85 Å away) moves about 0.05 Å outwards, its 3 nearest Li (at first 1.97 to 2.14 Å away) move about 0.2 Å outwards, and its nearest In (at first 2.15 Å away) moves about 0.45 Å inwards.", "These energies put the crystal 89 meV per atom above its competing phases of other formulas, so it is taken as level with them, which narrows the chemical potentials' range or fixes them.", "At a charge of 0 the defect can capture a hole from the valence-band top, which frees 2.54 eV. The atoms then move, by 2.2 amu^½ Å in mass-weighted distance, and give 1.36 eV to phonons, so the emission peaks at 1.19 eV. Of that relaxation, 0.44 eV is the correction for the cell's size, mostly for the ions' polarisation beyond it. The motion and its forces are only those within the cell. By the forces that set off that motion, the phonons' mean energy is 54 meV, and so the Huang–Rhys factor is 25. That makes the band 0.64 eV wide at half its height in the cold, and 0.72 eV at 300 K. The two states' parabolas cross 0.26 eV up, which is the classical barrier to capture without light. Any error in HSE06's gap passes into these energies. This capture is at the level (+1/0), 2.54 eV above the valence-band top and 2.35 eV below the conduction-band bottom. That isn't among the levels above, since the state at a charge of +1 misses being stable by 0.07 eV where it comes nearest. In that state, with one unpaired electron and 81% of the atoms' spin on four O and one As, its nearest As (at first 1.85 Å away) moves about 0.05 Å outwards, its 3 nearest Li (at first 1.97 to 2.14 Å away) move about 0.3 Å outwards, and its nearest In (at first 2.15 Å away) moves about 0.05 Å inwards. Stiff modes rule the phonons' mean energy, so the Huang–Rhys factor is a lower bound. The hole is taken from its band's edge, though by this method it first traps itself in this crystal, by 0.71 eV, which would lower the zero-phonon line by as much. In our tests in GaN, this method's emission peaks were 0.15 to 0.9 eV too low.", "O₂ is taken as no richer than at 1000 K and 1 bar, and all else is at 0 K. With the Fermi level less than 2.04 eV above the valence-band top its energy is below zero, so it would form until it had pushed the Fermi level back. No growth is in equilibrium with so unstable a crystal. Its own atoms' chemical potentials are on average 0.09 eV higher than those that are used, and one element's may be many times that, which would shift the formation energies, but not the levels.", "By this method, the last electron at a charge of −1 and −2 is bound hardly more deeply, if at all, than one that traps itself in the perfect crystal, which gains 0.70 eV with its self-interaction avoided. So it may belong or pass to the host, and those charges may not be stable. The charge −1 is stable by only 0.01 eV, which is within this method's error, so it may not be stable at all. HSE06 often makes so wide a gap too narrow, by a few tenths of an eV or, in the widest, by over 2 eV, so levels may lie further from one edge or both than is given, and one just inside the true gap may be missed. The edges' error also passes into the formation energies of charged states, and of those with a shallow or localised carrier."]}, "run_times": {"this_property": ["Our DFT code, r²SCAN single point (12 atoms, 100 k-points): 17 s on 4 vCPUs (Intel Xeon).", "Our DFT code, HSE06 single point with band energies (12 atoms, 48 k-points, bands at 1 k-point): 2.2 min on 16 vCPUs (Intel Xeon).", "Our DFT code, r²SCAN single point with band energies (12 atoms, 192 k-points, bands at 4 k-points): 28 s on 4 vCPUs (Intel Xeon).", "Our DFT code, r²SCAN DFPT Γ-point phonons, permittivity and Born charges with their ground state (12 atoms, 100 k-points, further k-points of its own for the field's response): 37 s on 16 vCPUs (Intel Xeon).", "pydefect, finite-size charge corrections, 17 runs: 2 to 3 s each on 4 vCPUs, summing to 37 s.", "Its runs, timed or not, include those on the perfect crystal, and any on an element, but not those behind its hull of competing phases."]}}